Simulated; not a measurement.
{"formula": "Ca7CuPt2O12", "space_group": "C2", "property": "magnetic ordering temperature, exchange couplings and magnons", "method": {"name": "r²SCAN fit to collinear orders' energies, with a classical Monte Carlo", "program": "The DFT code and UppASD 6.0.2", "known_error": "Our tests had too few crystals with such spins to give its error."}, "notes": ["These values belong to the calculated collinear order, which may well not be the real one, and another order would have others.", "The couplings are from the energies of collinear orders, with the relaxed crystal held. 10 runs were made, in cells of up to 44 atoms. The k-meshes have 16 points.", "This fit gave KCuF₃ five times its measured temperature, so with spins on Cu its temperatures may be far too high.", "The model leaves out anisotropy, which can hold a collinear order against a small gain.", "The Curie–Weiss temperature is much rougher than an ordering temperature, and can have the wrong sign where couplings compete.", "A coupling's neighbours are the number of such pairs that an atom of its first site has, on average.", "With the same couplings, quantum spins S would have mean-field and Curie–Weiss temperatures (S + 1)/S times as large as these classical ones.", "The values leave out spin–orbit coupling.", "The remaining notes are on the crystal's structure and ground state.", "r²SCAN binds monovalent Cu in oxides too weakly against divalent Cu and the metal, by about 0.1 eV for each Cu atom in our test against measurement. So it makes Cu₂O unstable against CuO and Cu, though the real one is stable.", "r²SCAN can choose the wrong magnetic order, or give one to a crystal that really has none."], "caution": "Some of these results are doubtful; see the notes after them.", "structure": {"cell": {"a": 9.145, "b": 9.31, "c": 6.487, "beta": 91.09}, "sites": [["Ca", "2a", 0, 0, 0], ["Ca", "2a", 0, 0.3581, 0], ["Ca", "2b", 0, 0.2104, 0.5], ["Ca", "4c", 0.1807, 0.6836, 0.1341], ["Ca", "4c", 0.1867, 0.5416, 0.6322], ["Cu", "2b", 0, 0.8037, 0.5], ["Pt", "4c", 0.246, 0.8693, 0.75], ["O", "4c", 0.0641, 0.4741, 0.3034], ["O", "4c", 0.0557, 0.7646, 0.793], ["O", "4c", 0.1359, 0.0519, 0.6868], ["O", "4c", 0.1372, 0.1878, 0.1823], ["O", "4c", 0.2131, 0.8038, 0.4561], ["O", "4c", 0.2374, 0.4273, 0.9505]], "relaxed_in": "r²SCAN", "starting_structure": "a measured one from the Crystallography Open Database"}, "values": {"curie_temperature_K": null, "mean_field_temperature_K": null, "curie_weiss_temperature_K": -3.0, "model_keeps_the_order": false, "magnon_bandwidth_meV": null, "mean_spins_with_what_they_induce_μB": {"Cu": 1.0}, "chief_couplings": [{"pair": "Cu–Cu", "distance_Å": 6.49, "neighbours": 2, "J_meV": -0.31}, {"pair": "Cu–Cu", "distance_Å": 6.53, "neighbours": 4, "J_meV": -0.03}, {"pair": "Cu–Cu", "distance_Å": 9.14, "neighbours": 2, "J_meV": -0.02}]}, "ground_state": {"method": "r²SCAN", "program": "dft", "energy_above_hull_meV_per_atom": 15, "magnetic_order": "ferromagnetic", "kind_of_order_is_decided_in_this_method": false}, "notes_on_the_results": {"notes": ["They are fitted to E = −Σ J e·e over pairs of unit vectors, so a positive J favours parallel spins. There are 4 couplings, out to 9.1 Å, which take in those of longer bonds. Of the couplings, 1 is too small to tell from none, and taken as none. The fit misses the energies by 0.00 meV per spin, where those energies span 0.74 meV per spin. One of the orders lies 0.74 meV per spin below the calculated order.", "All of one atom's couplings add up to: Cu −0.78 meV.", "Cooled in UppASD, the model ends in a spiral with a period of about 8.5 Å, 0.74 meV per spin below this order. In that state the Cu–Cu pairs at 6.49 Å that are parallel in this order have a mean cosine of −1.00, and the Cu–Cu pairs at 6.53 Å that are parallel in this order have a mean cosine of −0.87.", "In a classical Monte Carlo (UppASD) the cooled state orders at 0.92 K, against 2.7 K in mean field. Since that state isn't the collinear order that was calculated, neither of its temperatures is given as a value.", "The remaining notes are on the crystal's structure and ground state.", "The magnetic order is undecided, since the lowest states are too close to rank with confidence.", "The gap depends on the order: in r²SCAN and on the same k-points, another state, with opposed spins and no net moment, has a gap that is 0.10 eV wider.", "Without a U, the gap in r²SCAN of a compound with moments on an open d shell can be several times too narrow."]}, "run_times": {"this_property": ["r²SCAN single point, 10 runs (44 atoms, 16 k-points, spin-polarised): 25 to 66 s each on 16 vCPUs (AMD EPYC), summing to 6.8 min.", "UppASD, classical Heisenberg Monte Carlo temperature scan with the model's ground state (1 spin and 4 couplings per cell, supercells of some thousands of spins): 55 s on 16 vCPUs (AMD EPYC).", "Together these used 2.1 vCPU-hours."]}}